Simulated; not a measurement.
{"material": "Pnma Ni₂Si(001) on P6₃/mmc NiSb(10-11)", "family": "joints between two conductors", "design": {"substrate": "NiSb", "film": "Ni2Si", "fit": 1}, "method": "One abrupt interface between two stoichiometric slabs in vacuum, at 0 K, with the film strained to the substrate. Indices are on the axes of each space group's standard setting. Each crystal was relaxed beforehand in r²SCAN+rVV10 in VASP. The learned potential PET-MAD ranked its faces and endings, and with D3 chose the arrangement, and but for magnetic metals and some other magnets set the film's thinning and inner displacements and each slab's far face, which DFT holds as they are. r²SCAN+rVV10 in our DFT code (PAW, 480 eV, dipole correction) relaxed up to 6 Å on each side of the interface, and the same atoms of each slab alone, for up to three pairs of endings. The values are those of the pair with the highest work of separation less the cost of its two cuts, which is the potential's less what the bare slabs gain in DFT.", "check_against_measurements": {"summary": "The works were compared with published values for 30 pairs. The 6 pairs of solid elements, whose values rest on estimated surface energies, were 0.27 J/m² off (root mean square), but the 24 of a metal on a carbide, nitride or boride, mostly measured as liquid drops and then raised by 28% (the median by which the solid metals' calculated surface energies exceed their liquids' measured surface tensions), were 1.3 J/m² too high on average, and their differences hardly beat predicting none (1.15 against 1.26 J/m²). The work functions of 41 faces, nearly all of elements, were 0.31 eV off, and 0.11 eV too low on average. Works between other compounds, and the distance, are unchecked. About a fifth of the library was added after this comparison: most of its magnets, ordered alloys and semimetals, every crystal of over 24 atoms, and those with Pr, Nd or a noble gas.", "properties": {"work of separation": {"bar": "missed, with an error in a change of 1.18 J/m², against a bar of 0.45 and 1.44 for predicting no change", "least_change_taken_as_resolved": "1.45 J/m²"}, "contact potential": {"bar": "missed, with an error in a change of 0.41 eV, against a bar of 0.30 and 0.82 for predicting no change", "least_change_taken_as_resolved": "0.45 eV"}}}, "warnings": ["Nothing tests how far the two crystals would react in time, or whether this interface could be grown. Other faces, endings or oxygen contents can give very different values."], "caution": "Some of these results are doubtful; see the notes after them.", "substrate": {"formula": "NiSb", "space_group": "P6_3/mmc", "lattice_lengths_A": [3.915, 3.915, 5.102], "face": "(10-11)", "cells_in_the_ending": 1, "outer_planes_before_relaxing": "Ni, NiSb at 1.3 Å, Sb at 1.6 Å, Ni at 2.8 Å", "on_the_relaxed_bare_face": "each element's outermost atom lies at a depth of 0.0 Å for Ni and 0.7 Å for Sb", "bare_work_function_eV": 4.52}, "film": {"formula": "Ni2Si", "space_group": "Pnma", "lattice_lengths_A": [4.913, 3.698, 6.996], "face": "(001)", "cells_in_the_ending": 1, "outer_planes_before_relaxing": "Ni, Si at 0.4 Å, Ni at 1.0 Å, Ni at 1.6 Å", "on_the_relaxed_bare_face": "each element's outermost atom lies at a depth of 0.0 Å for Ni and 0.2 Å for Si", "note": "The lattice lengths are the unstrained crystal's, and the bare levels the strained film's.", "bare_work_function_eV": 4.6}, "fit": "7 cells of Ni₂Si(001) on 5 of NiSb(10-11), with [1-20] along [1-10-1], in 119.9 Å² and 268 atoms; the film is strained by −1.2% and −4.6% in the plane and +3.0% along its normal", "values": {"work_of_separation_J_per_m2": 2.86, "shortest_distance_across_A": 2.15, "contact_potential_eV": 0.08}, "standard_errors": {"work_of_separation_J_per_m2": 0.06, "contact_potential_eV": 0.08, "shortest_distance_across_A": 0.05}, "definitions": {"work_of_separation_J_per_m2": "The energy to part the interface into two relaxed slabs, with the film still strained.", "shortest_distance_across_A": "The shortest distance between an atom of the substrate and one of the film.", "contact_potential_eV": "The film's work function less the substrate's, on the bare faces that join.", "standard_errors": "Rough allowances for tied endings, a field in a slab, charge in r²SCAN's bands or a semimetal's gap on the k-mesh. They aren't statistical, and leave out the method's own error."}, "search": ["the learned potential PET-MAD, with D3's dispersion, relaxed 96 placings of 6 pairs of endings, and has a work of separation of 3.20 J/m² for this one", "NiSb ends, before relaxing and in one cell of its face, in Ni, NiSb at 1.3 Å, Sb at 1.6 Å, Ni at 2.8 Å", "Ni₂Si ends, before relaxing and in one cell of its face, in Ni, Si at 0.4 Å, Ni at 1.0 Å, Ni at 1.6 Å"], "other_endings": ["in the same DFT with Ni₂Si ending in Ni, Si at 0.6 Å, Ni at 1.0 Å, Ni at 1.9 Å, which ranks 0.01 J/m² behind: contact potential +0.25 eV and work of separation 2.98 J/m², with a bare work function of 4.77 eV for Ni₂Si and Si–Ni nearest across (its joined cell's furthest atom, of Ni, moved 1.99 Å; less sure, for a rearranged joined cell and a rearranged bare slab)", "in the same DFT with Ni₂Si ending in Si, Ni at 0.4 Å, Ni at 1.2 Å, Si at 1.6 Å, which ranks 0.30 J/m² behind: contact potential +0.59 eV and work of separation 2.68 J/m², with a bare work function of 5.11 eV for Ni₂Si and Si–Ni nearest across (its joined cell's furthest atom, of Ni, moved 2.29 Å; less sure, for a rearranged joined cell and a rearranged bare slab)", "another pair of endings ties with the first, in this ranking or in the potential's alone, so its values could have come first"], "bonding": "shortest distance across 2.15 Å (Si–Ni, the film's atom first); contacts within 1.17 times their covalent radii and 0.7 Å of both atoms' shortest: Si–Ni 9.2 per nm² at 2.15–2.50 Å, Ni–Ni 19.2 per nm² at 2.33–2.90 Å, Ni–Sb 11.7 per nm² at 2.48–3.03 Å, Si–Sb 0.8 per nm² at 2.69 Å", "structure": {"cell_A": [[-5.872, -6.125, 0.0], [7.83, -12.251, 0.0], [0.0, 0.0, 40.32]], "symbols": "Sb Ni Sb Ni Sb Ni Sb Ni Sb Ni Sb Ni Sb Ni Sb Ni Sb Ni Sb Ni Sb Ni Sb Ni Sb Ni Sb Ni Sb Ni Sb Ni Sb Ni Sb Ni Sb Ni Sb Ni Sb Ni Sb Ni Sb Ni Sb Ni Sb Ni Sb Ni Sb Ni Sb Ni Sb Ni Sb Ni Sb Ni Sb Ni Sb Ni Sb Ni Sb Ni Sb Ni Sb Ni Sb Ni Sb Ni Sb Ni Sb Ni Sb Ni Sb Ni Sb Ni Sb Ni Sb Ni Sb Ni Sb Ni Sb Ni Sb Ni Ni Si Ni Ni Si Ni Ni Si Ni Ni Si Ni Ni Si Ni Ni Si Ni Ni Si Ni Ni Si Ni Ni Si Ni Ni Si Ni Ni Si Ni Ni Si Ni Ni Si Ni Ni Si Ni Ni Si Ni Ni Si Ni Ni Si Ni Ni Si Ni Ni Si Ni Ni Si Ni Ni Si Ni Ni Si Ni Ni Si Ni Ni Si Ni Ni Si Ni Ni Si Ni Ni Si Ni Ni Si Ni Ni Si Ni Ni Si Ni Ni Si Ni Ni Si Ni Ni Si Ni Ni Si Ni Ni Si Ni Ni Si Ni Ni Si Ni Ni Si Ni Ni Si Ni Ni Si Ni Ni Si Ni Ni Si Ni Ni Si Ni Ni Si Ni Ni Si Ni Ni Si Ni Ni Si Ni Ni Si Ni Ni Si Ni Ni Si Ni Ni Si Ni Ni Si Ni Ni Si Ni Ni Si Ni Ni Si Ni Ni Si Ni", "substrate_atoms": 100, "positions_from_the_learned_potential_A": [[1.95, -6.94, 6.61], [1.96, -11.44, 7.08], [-0.0, -9.85, 7.07], [-0.0, -7.51, 8.29], [1.96, -11.3, 9.51], [-0.0, -9.63, 9.69], [1.95, -7.93, 9.9], [-0.0, -11.75, 11.13], [0.0, -9.44, 12.28], [1.96, -7.75, 12.52], [1.96, -12.19, 12.76], [1.96, -9.88, 13.93], [2.01, -7.58, 15.11], [1.95, -12.02, 15.39], [0.02, -10.31, 15.54], [0.05, -7.91, 16.68], [1.77, -11.82, 18.18], [0.18, -9.88, 17.98], [2.17, -8.32, 18.58], [-0.68, -11.14, 19.72], [-0.0, -0.81, 6.61], [-0.0, -5.31, 7.08], [-1.96, -3.72, 7.07], [5.87, -13.63, 8.29], [-0.0, -5.18, 9.51], [-1.96, -3.51, 9.69], [-0.0, -1.8, 9.9], [-1.96, -5.63, 11.13], [-1.96, -3.32, 12.28], [-0.0, -1.63, 12.52], [-0.0, -6.07, 12.76], [-0.0, -3.75, 13.93], [-0.04, -1.42, 15.06], [0.01, -5.86, 15.3], [-1.96, -4.21, 15.58], [5.83, -14.2, 16.69], [0.05, -5.62, 17.88], [-1.97, -3.96, 18.4], [0.06, -2.44, 18.16], [-1.93, -6.33, 19.22], [-0.0, -13.06, 6.61], [5.87, -11.44, 7.08], [3.91, -9.85, 7.07], [3.91, -7.51, 8.29], [5.87, -11.3, 9.51], [3.91, -9.63, 9.69], [-0.0, -14.05, 9.9], [3.91, -11.75, 11.13], [3.91, -9.44, 12.28], [-0.0, -13.88, 12.52], [5.87, -12.19, 12.76], [5.87, -9.88, 13.93], [0.02, -13.71, 15.14], [5.86, -12.0, 15.38], [3.91, -10.33, 15.67], [4.0, -8.01, 16.85], [5.9, -11.96, 18.02], [3.98, -10.1, 18.3], [0.08, -14.65, 18.59], [3.86, -12.14, 19.55], [-1.96, -6.94, 6.61], [-1.96, -11.44, 7.08], [1.96, -3.72, 7.07], [-3.92, -7.51, 8.29], [-1.96, -11.3, 9.51], [1.96, -3.51, 9.69], [-1.96, -7.93, 9.9], [1.96, -5.63, 11.13], [1.96, -3.32, 12.28], [-1.96, -7.75, 12.52], [-1.96, -12.19, 12.76], [-1.96, -9.88, 13.93], [-1.93, -7.54, 15.04], [-1.93, -12.03, 15.31], [1.98, -4.22, 15.5], [-3.9, -8.04, 16.55], [-2.05, -11.81, 17.85], [1.96, -4.06, 18.09], [-2.0, -8.58, 18.19], [0.02, -7.69, 19.57], [3.91, -13.06, 6.61], [-3.92, -5.31, 7.08], [1.96, -15.97, 7.07], [1.95, -13.63, 8.29], [-3.92, -5.18, 9.51], [1.96, -15.76, 9.69], [3.91, -14.05, 9.9], [1.96, -17.88, 11.13], [1.96, -15.57, 12.28], [3.91, -13.88, 12.52], [-3.91, -6.07, 12.76], [3.91, -16.0, 13.93], [3.88, -13.69, 15.12], [-3.93, -5.85, 15.31], [1.93, -16.44, 15.62], [1.92, -14.16, 16.82], [-3.9, -5.73, 17.85], [1.96, -16.39, 18.38], [3.9, -14.64, 18.35], [0.19, -0.33, 19.48], [3.46, -15.4, 33.71], [-2.08, -3.58, 33.52], [2.45, -13.42, 32.69], [4.85, -13.85, 32.41], [3.38, -15.4, 31.47], [-2.01, -3.59, 31.15], [2.9, -13.52, 30.24], [5.39, -13.96, 29.94], [3.95, -15.51, 29.15], [-1.51, -3.7, 28.66], [3.03, -13.53, 27.92], [5.27, -13.97, 27.58], [3.43, -15.41, 26.67], [-2.16, -3.6, 26.33], [2.38, -13.42, 25.6], [4.76, -13.87, 25.09], [3.32, -15.42, 24.34], [-2.02, -3.62, 23.98], [2.9, -13.55, 23.17], [5.44, -14.02, 22.71], [3.9, -15.5, 21.99], [-1.54, -3.8, 21.43], [3.01, -13.64, 20.91], [5.31, -14.01, 20.38], [-0.73, -11.02, 33.71], [1.56, -11.46, 33.52], [-1.75, -9.04, 32.69], [0.65, -9.48, 32.41], [-0.81, -11.02, 31.47], [1.62, -11.46, 31.15], [-1.29, -9.14, 30.24], [1.2, -9.59, 29.94], [-0.24, -11.14, 29.15], [2.13, -11.57, 28.66], [-1.17, -9.15, 27.92], [1.08, -9.59, 27.58], [-0.77, -11.03, 26.67], [1.48, -11.47, 26.33], [-1.82, -9.05, 25.59], [0.56, -9.48, 25.07], [-0.93, -11.03, 24.36], [1.62, -11.48, 24.01], [-1.33, -9.16, 23.14], [1.28, -9.62, 22.73], [-0.22, -11.16, 22.09], [2.17, -11.61, 21.6], [-1.08, -9.19, 20.87], [1.14, -9.76, 20.42], [4.02, -11.9, 33.71], [6.31, -12.33, 33.52], [3.01, -9.92, 32.69], [5.41, -10.35, 32.41], [3.94, -11.9, 31.47], [6.38, -12.34, 31.15], [3.46, -10.02, 30.24], [5.95, -10.46, 29.94], [4.51, -12.01, 29.15], [6.88, -12.45, 28.66], [3.59, -10.03, 27.92], [5.83, -10.47, 27.58], [3.99, -11.91, 26.67], [6.23, -12.35, 26.33], [2.93, -9.91, 25.56], [5.31, -10.36, 25.09], [3.87, -11.9, 24.33], [6.36, -12.35, 24.01], [3.52, -10.03, 23.08], [5.94, -10.47, 22.7], [4.51, -12.05, 21.99], [6.84, -12.46, 21.62], [3.6, -10.08, 20.67], [5.85, -10.52, 20.24], [-0.18, -7.52, 33.71], [2.12, -7.96, 33.52], [-1.19, -5.54, 32.69], [1.21, -5.98, 32.41], [-0.25, -7.52, 31.47], [2.18, -7.96, 31.15], [-0.73, -5.64, 30.24], [1.76, -6.09, 29.94], [0.32, -7.64, 29.15], [2.69, -8.07, 28.66], [-0.61, -5.65, 27.92], [1.63, -6.09, 27.58], [-0.21, -7.53, 26.67], [2.04, -7.97, 26.33], [-1.25, -5.55, 25.57], [1.13, -5.98, 25.09], [-0.33, -7.52, 24.34], [2.15, -7.94, 23.95], [-0.69, -5.64, 23.09], [1.81, -6.09, 22.52], [0.31, -7.68, 22.07], [2.63, -8.08, 21.38], [-0.36, -5.72, 20.79], [1.9, -5.97, 19.97], [4.58, -8.4, 33.71], [1.0, -14.96, 33.52], [3.57, -6.42, 32.69], [0.09, -12.98, 32.41], [4.5, -8.4, 31.47], [1.06, -14.96, 31.15], [4.02, -6.52, 30.24], [0.64, -13.09, 29.94], [5.07, -8.51, 29.15], [1.57, -15.07, 28.66], [4.15, -6.53, 27.92], [0.52, -13.09, 27.58], [4.55, -8.41, 26.67], [0.92, -14.97, 26.33], [3.49, -6.42, 25.58], [-0.0, -12.99, 25.09], [4.41, -8.41, 24.33], [1.05, -15.0, 24.04], [4.02, -6.56, 23.11], [0.61, -13.14, 22.77], [5.0, -8.53, 21.81], [1.48, -15.05, 21.62], [4.17, -6.58, 20.82], [0.62, -13.06, 20.4], [0.38, -4.02, 33.71], [2.67, -4.46, 33.52], [-0.63, -2.04, 32.69], [-4.1, -8.6, 32.41], [0.31, -4.02, 31.47], [2.74, -4.46, 31.15], [-0.17, -2.14, 30.24], [-3.56, -8.71, 29.94], [0.88, -4.13, 29.15], [-2.62, -10.7, 28.66], [-0.05, -2.15, 27.92], [-3.68, -8.72, 27.58], [0.35, -4.03, 26.67], [2.6, -4.47, 26.33], [-0.69, -2.05, 25.57], [-4.18, -8.6, 25.07], [0.25, -4.04, 24.33], [2.68, -4.49, 23.94], [-0.13, -2.19, 23.11], [-3.53, -8.7, 22.65], [0.88, -4.11, 21.81], [-2.61, -10.68, 21.49], [-0.09, -2.18, 20.82], [-3.64, -8.65, 20.3], [-4.93, -6.65, 33.71], [-2.64, -7.08, 33.52], [1.89, -16.92, 32.69], [-3.54, -5.1, 32.41], [-5.01, -6.65, 31.47], [-2.57, -7.09, 31.15], [2.34, -17.02, 30.24], [-3.0, -5.21, 29.94], [-4.44, -6.76, 29.15], [-2.07, -7.2, 28.66], [2.47, -17.03, 27.92], [-3.12, -5.22, 27.58], [-4.96, -6.66, 26.67], [-2.72, -7.1, 26.33], [1.83, -16.93, 25.59], [-3.63, -5.12, 25.07], [-5.07, -6.65, 24.3], [-2.58, -7.1, 23.98], [2.33, -17.03, 23.1], [-2.98, -5.25, 22.7], [-4.48, -6.75, 21.87], [-2.05, -7.16, 21.53], [2.3, -16.87, 20.74], [-3.4, -5.04, 20.43]], "relaxed_positions_A": [[1.95, -6.94, 6.61], [1.96, -11.44, 7.08], [-0.0, -9.85, 7.07], [-0.0, -7.51, 8.29], [1.96, -11.3, 9.51], [-0.0, -9.63, 9.69], [1.95, -7.93, 9.9], [-0.0, -11.75, 11.13], [0.0, -9.44, 12.28], [1.96, -7.75, 12.52], [1.96, -12.19, 12.76], [1.96, -9.88, 13.93], [2.02, -7.6, 15.13], [1.95, -12.03, 15.38], [0.02, -10.3, 15.53], [0.09, -7.92, 16.77], [1.84, -11.82, 18.14], [0.14, -10.0, 17.97], [2.15, -8.36, 18.56], [-0.8, -11.11, 19.78], [-0.0, -0.81, 6.61], [-0.0, -5.31, 7.08], [-1.96, -3.72, 7.07], [5.87, -13.63, 8.29], [-0.0, -5.18, 9.51], [-1.96, -3.51, 9.69], [-0.0, -1.8, 9.9], [-1.96, -5.63, 11.13], [-1.96, -3.32, 12.28], [0.0, -1.63, 12.52], [0.0, -6.07, 12.76], [0.0, -3.75, 13.93], [-0.02, -1.43, 15.08], [0.03, -5.89, 15.32], [-1.96, -4.22, 15.56], [5.84, -14.2, 16.7], [0.08, -5.65, 17.92], [-1.96, -4.02, 18.21], [0.06, -2.45, 18.18], [-1.89, -6.31, 19.25], [-0.0, -13.06, 6.61], [5.87, -11.44, 7.08], [3.91, -9.85, 7.07], [3.91, -7.51, 8.29], [5.87, -11.3, 9.51], [3.91, -9.63, 9.69], [-0.0, -14.05, 9.9], [3.91, -11.75, 11.13], [3.91, -9.44, 12.28], [0.0, -13.88, 12.52], [5.87, -12.19, 12.76], [5.87, -9.88, 13.93], [0.04, -13.74, 15.16], [5.87, -12.0, 15.39], [3.92, -10.32, 15.66], [4.01, -8.01, 16.86], [5.89, -11.97, 18.04], [4.0, -10.11, 18.28], [0.09, -14.62, 18.63], [3.86, -12.13, 19.59], [-1.96, -6.94, 6.61], [-1.96, -11.44, 7.08], [1.96, -3.72, 7.07], [-3.92, -7.51, 8.29], [-1.96, -11.3, 9.51], [1.96, -3.51, 9.69], [-1.96, -7.93, 9.9], [1.96, -5.63, 11.13], [1.96, -3.32, 12.28], [-1.96, -7.75, 12.52], [-1.96, -12.19, 12.76], [-1.96, -9.88, 13.93], [-1.9, -7.56, 15.09], [-1.91, -12.05, 15.3], [1.98, -4.23, 15.5], [-3.88, -8.06, 16.6], [-2.03, -11.81, 17.84], [1.98, -4.06, 18.08], [-1.98, -8.58, 18.28], [0.05, -7.7, 19.65], [3.91, -13.06, 6.61], [-3.92, -5.31, 7.08], [1.96, -15.97, 7.07], [1.95, -13.63, 8.29], [-3.92, -5.18, 9.51], [1.96, -15.76, 9.69], [3.91, -14.05, 9.9], [1.96, -17.88, 11.13], [1.96, -15.57, 12.28], [3.91, -13.88, 12.52], [-3.91, -6.07, 12.76], [3.91, -16.0, 13.93], [3.88, -13.7, 15.14], [-3.93, -5.88, 15.32], [1.94, -16.43, 15.63], [1.94, -14.15, 16.87], [-3.89, -5.74, 17.88], [1.96, -16.38, 18.36], [3.93, -14.68, 18.4], [0.18, -0.32, 19.48], [3.39, -15.4, 33.79], [-2.15, -3.58, 33.6], [2.38, -13.42, 32.77], [4.78, -13.85, 32.49], [3.31, -15.39, 31.55], [-2.08, -3.58, 31.23], [2.83, -13.52, 30.32], [5.32, -13.96, 30.02], [3.88, -15.51, 29.23], [-1.58, -3.7, 28.74], [2.96, -13.52, 28.0], [5.2, -13.96, 27.66], [3.36, -15.41, 26.75], [-2.23, -3.59, 26.41], [2.31, -13.42, 25.69], [4.69, -13.86, 25.13], [3.21, -15.41, 24.44], [-2.07, -3.61, 24.04], [2.86, -13.56, 23.24], [5.46, -14.03, 22.75], [3.87, -15.5, 22.1], [-1.54, -3.79, 21.5], [3.04, -13.63, 20.96], [5.29, -14.01, 20.44], [-0.81, -11.02, 33.79], [1.48, -11.46, 33.6], [-1.82, -9.04, 32.77], [0.58, -9.48, 32.49], [-0.88, -11.02, 31.55], [1.55, -11.46, 31.23], [-1.36, -9.14, 30.32], [1.13, -9.59, 30.02], [-0.31, -11.13, 29.23], [2.06, -11.57, 28.74], [-1.24, -9.15, 28.0], [1.0, -9.59, 27.66], [-0.84, -11.03, 26.75], [1.41, -11.47, 26.41], [-1.89, -9.05, 25.68], [0.49, -9.47, 25.11], [-1.04, -11.02, 24.45], [1.55, -11.47, 24.07], [-1.37, -9.16, 23.22], [1.31, -9.63, 22.71], [-0.25, -11.15, 22.19], [2.17, -11.63, 21.66], [-1.0, -9.2, 20.97], [1.16, -9.88, 20.36], [3.95, -11.9, 33.79], [6.24, -12.33, 33.6], [2.94, -9.92, 32.77], [5.34, -10.35, 32.49], [3.87, -11.89, 31.55], [6.31, -12.34, 31.23], [3.39, -10.02, 30.32], [5.88, -10.46, 30.02], [4.44, -12.01, 29.23], [6.81, -12.45, 28.74], [3.52, -10.02, 28.0], [5.76, -10.46, 27.66], [3.92, -11.91, 26.75], [6.16, -12.34, 26.41], [2.87, -9.92, 25.65], [5.25, -10.36, 25.14], [3.78, -11.89, 24.4], [6.29, -12.34, 24.05], [3.52, -10.02, 23.14], [5.95, -10.47, 22.7], [4.49, -12.06, 22.1], [6.83, -12.45, 21.63], [3.61, -10.11, 20.71], [5.87, -10.51, 20.23], [-0.25, -7.52, 33.79], [2.04, -7.96, 33.6], [-1.26, -5.54, 32.77], [1.14, -5.98, 32.49], [-0.32, -7.52, 31.55], [2.11, -7.96, 31.23], [-0.8, -5.64, 30.32], [1.68, -6.09, 30.02], [0.25, -7.63, 29.23], [2.62, -8.07, 28.74], [-0.68, -5.65, 28.0], [1.56, -6.09, 27.66], [-0.28, -7.53, 26.75], [1.97, -7.97, 26.41], [-1.32, -5.55, 25.66], [1.06, -5.98, 25.16], [-0.43, -7.5, 24.43], [2.09, -7.93, 24.0], [-0.73, -5.63, 23.15], [1.85, -6.11, 22.49], [0.29, -7.67, 22.2], [2.58, -8.1, 21.34], [-0.35, -5.74, 20.86], [1.91, -5.94, 19.98], [4.51, -8.4, 33.79], [0.93, -14.96, 33.6], [3.5, -6.42, 32.77], [0.02, -12.98, 32.49], [4.43, -8.39, 31.55], [0.99, -14.96, 31.23], [3.95, -6.52, 30.32], [0.57, -13.09, 30.02], [5.0, -8.51, 29.23], [1.5, -15.07, 28.74], [4.08, -6.52, 28.0], [0.45, -13.09, 27.66], [4.48, -8.41, 26.75], [0.85, -14.97, 26.41], [3.42, -6.42, 25.67], [-0.07, -12.98, 25.13], [4.32, -8.4, 24.43], [0.97, -15.0, 24.09], [4.01, -6.57, 23.19], [0.6, -13.15, 22.81], [4.97, -8.52, 21.83], [1.46, -15.03, 21.63], [4.15, -6.58, 20.89], [0.62, -12.99, 20.42], [0.31, -4.02, 33.79], [2.6, -4.46, 33.6], [-0.7, -2.04, 32.77], [-4.17, -8.6, 32.49], [0.23, -4.02, 31.55], [2.67, -4.46, 31.23], [-0.25, -2.14, 30.32], [-3.63, -8.71, 30.02], [0.8, -4.13, 29.23], [-2.7, -10.7, 28.74], [-0.12, -2.15, 28.0], [-3.75, -8.71, 27.66], [0.28, -4.03, 26.75], [2.52, -4.47, 26.41], [-0.76, -2.05, 25.66], [-4.24, -8.6, 25.11], [0.17, -4.03, 24.41], [2.59, -4.5, 23.98], [-0.13, -2.18, 23.17], [-3.54, -8.7, 22.67], [0.85, -4.12, 21.91], [-2.62, -10.65, 21.54], [-0.09, -2.17, 20.86], [-3.7, -8.64, 20.33], [-5.0, -6.65, 33.79], [-2.71, -7.08, 33.6], [1.82, -16.92, 32.77], [-3.61, -5.1, 32.49], [-5.08, -6.64, 31.55], [-2.64, -7.09, 31.23], [2.27, -17.02, 30.32], [-3.07, -5.21, 30.02], [-4.51, -6.76, 29.23], [-2.14, -7.2, 28.74], [2.4, -17.03, 28.0], [-3.19, -5.21, 27.66], [-5.03, -6.66, 26.75], [-2.79, -7.09, 26.41], [1.76, -16.93, 25.67], [-3.69, -5.11, 25.11], [-5.16, -6.64, 24.39], [-2.65, -7.09, 24.02], [2.32, -17.04, 23.16], [-2.97, -5.25, 22.72], [-4.48, -6.74, 21.91], [-2.04, -7.2, 21.54], [2.3, -16.88, 20.78], [-3.38, -4.98, 20.44]], "largest_force_eV_per_A": 0.038}, "notes_on_the_results": {"warnings": ["The joined cell has rearranged, moving an atom of Ni in NiSb by 2.5 Å, and another search could end elsewhere.", "Alone, the slab of NiSb has rearranged, moving an atom of Ni by 2.5 Å, much as in the joined cell. Its bare levels are that slab's, and the work is measured against it."]}, "run_times": ["structure search with the learned potential PET-MAD and D3 (268 atoms): 911 s on 16 vCPUs (Intel Xeon).", "r²SCAN+rVV10 relaxation of a slab in our DFT code, 7 runs (100 to 268 atoms): 137 to 1,344 s each on 16 vCPUs (AMD EPYC, Intel Xeon).", "r²SCAN+rVV10 single point of a slab in our DFT code, 7 runs (100 to 268 atoms): 247 to 982 s each on 16 vCPUs (AMD EPYC, Intel Xeon)."]}